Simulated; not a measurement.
{"material": "amorphous C₈₀B₁₅Si₅ at 2.995 g/cm³", "nominal_atomic_percent": {"B": 15.0, "C": 80.0, "Si": 5.0}, "how_its_cells_were_made": "Learned potentials (NEPs) cooled 6 melts of about 100 atoms (starting temperature 4600 to 5100 K) at 11 to 660 K/ps, at the stated density. Of several coolings of each, the amorphous one of lowest energy was annealed by the learned potential PET-MAD. The amorphous ones were 6 from NEP89. VASP, in r²SCAN+rVV10 without spin, then relaxed each glass's atoms at 0 K. Springs hindered gas molecules from forming while it was hot. The density is an input. So fast a quench leaves far more dangling bonds than a real film has, and the composition may really crystallise or unmix.", "cell": "Number 1 of 6. One cell's values scatter about the glass's.", "atoms_in_the_cell": {"B": 16, "C": 83, "Si": 5}, "structure": {"method": "A learned potential's quench, last relaxed in r²SCAN+rVV10 by our DFT code.", "cubic_cell_side_angstrom": 8.99, "positions_angstrom": {"B": [[8.51, 0.89, 6.13], [3.66, 1.18, 8.45], [1.09, 5.84, 6.08], [5.71, 8.56, 7.91], [3.8, 7.37, 6.09], [4.04, 2.52, 1.58], [5.43, 1.95, 8.63], [0.54, 5.59, 2.22], [3.4, 5.11, 5.92], [1.15, 1.06, 5.12], [1.21, 6.46, 0.9], [5.18, 3.82, 4.49], [1.59, 2.42, 7.64], [1.64, 1.59, 1.25], [2.6, 7.75, 2.11], [7.48, 1.07, 2.37]], "C": [[1.3, 1.54, 3.64], [7.88, 3.37, 5.54], [5.59, 2.6, 7.25], [7.59, 7.54, 3.04], [6.09, 1.34, 4.73], [7.17, 6.49, 7.75], [7.72, 4.68, 5.95], [4.98, 4.65, 5.86], [4.92, 4.75, 8.48], [5.68, 4.15, 0.79], [3.02, 5.38, 3.01], [4.99, 0.46, 8.87], [1.74, 8.6, 5.48], [3.07, 6.32, 5.04], [4.06, 2.38, 7.47], [2.99, 7.31, 7.36], [7.17, 5.93, 1.17], [3.39, 6.98, 8.62], [8.03, 8.82, 7.19], [7.93, 8.17, 0.59], [7.25, 5.73, 5.05], [7.91, 6.12, 2.53], [7.83, 2.26, 6.52], [1.4, 0.64, 2.55], [1.48, 8.3, 2.95], [5.68, 4.22, 7.2], [3.63, 4.7, 2.05], [1.57, 5.31, 3.53], [2.11, 1.35, 8.75], [5.68, 5.9, 5.41], [1.06, 7.75, 4.31], [7.98, 3.54, 1.7], [6.55, 0.14, 6.77], [8.36, 0.19, 8.63], [1.58, 3.92, 4.11], [5.52, 6.33, 1.27], [7.89, 4.09, 8.38], [1.62, 7.86, 6.98], [8.12, 7.32, 6.84], [0.48, 6.73, 7.17], [7.75, 3.81, 3.18], [4.86, 6.31, 8.79], [5.21, 7.54, 2.18], [0.35, 4.57, 8.75], [8.0, 2.63, 7.97], [6.4, 1.61, 6.3], [5.33, 2.77, 0.9], [7.89, 6.7, 0.1], [2.4, 7.43, 0.66], [5.35, 7.06, 6.28], [5.12, 4.99, 1.9], [1.91, 4.6, 6.52], [8.14, 1.67, 8.96], [0.43, 4.15, 1.32], [7.63, 7.25, 5.41], [3.82, 6.37, 3.77], [1.54, 3.99, 7.88], [7.85, 2.11, 1.32], [5.31, 6.2, 4.02], [1.53, 3.12, 1.74], [7.79, 2.91, 4.17], [2.96, 3.59, 1.34], [5.73, 4.93, 3.34], [8.38, 0.52, 4.67], [3.29, 8.75, 5.36], [1.45, 2.88, 3.22], [7.66, 8.56, 1.92], [4.86, 2.29, 4.45], [6.07, 7.52, 3.42], [7.18, 4.89, 7.32], [8.45, 8.01, 4.33], [4.1, 8.73, 4.06], [5.76, 7.02, 7.78], [1.69, 3.58, 5.48], [3.87, 7.65, 2.97], [1.67, 2.24, 6.05], [6.25, 8.1, 5.68], [0.32, 6.13, 8.66], [7.28, 5.17, 3.53], [7.46, 1.48, 3.93], [7.15, 4.42, 0.74], [5.64, 8.71, 4.44], [1.55, 6.34, 4.66]], "Si": [[3.55, 1.65, 5.82], [5.62, 0.16, 1.53], [4.29, 1.3, 3.03], [1.38, 8.7, 8.59], [3.27, 3.85, 8.49]]}}, "density": {"method": "It's an input.", "g_per_cm3": 2.99}, "pressure": {"method": "The static pressure at that density, in r²SCAN+rVV10 by our DFT code.", "known_error": "It was within 1.5 GPa of VASP's in 19 films. It depends on the quench, and isn't a prediction of a deposited film's stress.", "gpa": 4.1}, "thermal_conductivity": {"method": "Calculated by the harmonic theory of Allen and Feldman, in r²SCAN+rVV10 without spin, by our plane-wave PAW DFT code. That relaxed the cell's atoms again at its volume, to 0.003 eV/Å, and found its force constants by perturbation theory, at 500 eV and the k-point (¼, ¼, ¼). They were interpolated to 4×4×4 wavevectors. The long-ranged forces of the Born charges are left out in this cell, where the filled and empty levels at that k-point, which may be a defect's, lie within 0.5 eV, and the levels there are smeared by 0.05 eV. A mode's diffusivity sums its couplings to the others by the heat flux, and we gave that sum's delta function a Gaussian's standard deviation of 2.7 meV, which is four spacings of the lower half of the modes. The modes have Bose–Einstein statistics, and the structure is frozen at every temperature. Anharmonicity, the long free paths of sound waves, any electrons' heat and a film's interfaces are left out.", "known_error": "It failed its check, and can read far too low. For 17 films of silicon nitride, silicon and carbon at room temperature, it gave a median 0.7 of the measured value, and 0.4 to 1.0 for eight in ten. It told them apart no better than one constant does. Hydrogenated silicon came out at a third of the measured value, and a bulk diamond-like carbon at under a tenth. Three carbon films read 0.8 to 1.5 at room temperature, and 0.4 to 0.9 at 100 K.", "cautions": ["Some of these results are doubtful; see the notes after them."], "at_300_k_w_per_m_k": 2.07, "along_x_y_and_z_at_300_k_w_per_m_k": [1.33, 2.24, 2.64], "by_temperature_w_per_m_k": {"100 K": 0.45, "150 K": 0.869, "200 K": 1.31, "250 K": 1.72, "300 K": 2.07, "400 K": 2.6, "500 K": 2.95, "600 K": 3.18}, "notes_on_the_results": {"cautions": ["In this cell, halving or doubling the Gaussian changes the value at 300 K by 13%.", "In this cell, halving or doubling the Gaussian changes the value at 100 K by 39%."]}}, "run_times": ["r²SCAN+rVV10 relaxation, perturbation theory and Allen–Feldman sums in our DFT code (104 atoms): 232 s on 16 vCPUs (AMD EPYC)."]}